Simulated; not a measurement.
{"formula": "RbCaAcCl6", "space_group": "P-31c", "property": "Bader charges", "method": {"name": "r²SCAN+rVV10, with Bader's analysis of the density", "program": "our DFT code", "known_error": "In our tests on over 100 crystals, our DFT code's and VASP's mean charges of an element differed by 0.01 e in the median, and by about 0.3 e at most, in perchlorates, where our DFT code's match a calculation with all the electrons."}, "notes": ["A Bader charge is not an oxidation state: in a salt it's usually smaller, and in an alloy it also counts how the atoms share the space.", "Our own script averages the atoms' charges, and gives any maximum of the density on a bond between two like atoms of a non-metal or metalloid to those atoms.", "The values leave out spin–orbit coupling.", "The remaining notes are on the crystal's structure and ground state.", "The gap of a halide in r²SCAN+rVV10 is typically 25 to 35% too narrow, by our tests."], "structure": {"cell": {"a": 7.43, "c": 13.05}, "sites": [["Rb", "2b", 0, 0, 0], ["Ca", "2c", "1/3", "2/3", 0.25], ["Ac", "2d", "2/3", "1/3", 0.25], ["Cl", "12i", 0.0157, 0.3785, 0.1321]], "relaxed_in": "r²SCAN+rVV10", "starting_structure": "a calculated one from the Alexandria database"}, "values": {"mean_charges_e": {"Rb": 0.88, "Ca": 1.6, "Ac": 2.27, "Cl": -0.79}, "mean_basin_volumes_Å3": {"Rb": 29.1, "Ca": 13.1, "Ac": 25.0, "Cl": 38.5}}, "ground_state": {"method": "r²SCAN+rVV10", "program": "our DFT code", "energy_above_hull_meV_per_atom": 100, "magnetic_order": "none"}, "notes_on_the_results": {"notes": ["The basins leave out 4% of the cell, where the density is under 0.001 electrons per bohr³."]}, "run_times": {"this_property": ["Our DFT code, r²SCAN+rVV10 single point with Bader charges (18 atoms, 75 k-points): 22 s on 16 vCPUs (Intel Xeon)."]}}